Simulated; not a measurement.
{"formula": "C8H9F8N4NiSb", "space_group": "P4/nmm", "property": "magnetic ground state among collinear orders", "method": {"name": "r²SCAN+rVV10", "program": "dft", "known_error": "On insulators without a U in our tests, it told rightly whether a magnet has a net moment or is an antiferromagnet in 124 of 135, missed measured ordered moments by 0.4 μB on average, and gave an order to 9 of 22 that really have none. Its competing phases and elements may have used any of our builds. Put on one zero, their energies agreed within 0.13 meV per atom in nine of ten, but about one magnetic run in fifty ended in another state."}, "notes": ["The moments are spins alone, and a site's is that within a sphere whose radius is about 0.4 of its atom's shortest bond.", "The values with spin–orbit coupling rest on a further run, with no atom moved and the spins started along c. All the others leave it out.", "Without a U, the gap in r²SCAN+rVV10 of a compound with moments on an open d shell can be several times too narrow."], "caution": "Some of these results are doubtful; see the notes after them.", "values": {"magnetic_order": "antiferromagnetic", "kind_of_order_is_decided_in_this_method": true, "net_moment_μB_per_formula_unit": 0.0, "site_moments_μB": {"Ni": [1.66, -1.66], "N": [0.05, -0.05]}, "with_spin_orbit": {"sizes_of_spin_moments_μB": {"Ni": 1.66}}, "without_it_on_the_same_k_points": {"sizes_of_spin_moments_μB": {"Ni": 1.66}}, "list_of_orders": [{"order": "the ground state's order (spins opposed in all of the Ni–Ni pairs at 6.39 Å and all at 6.91 Å)", "energy_meV_per_magnetic_atom": -9.6}, {"order": "spins opposed in all of the Ni–Ni pairs at 6.39 Å and half at 6.91 Å", "energy_meV_per_magnetic_atom": -7.8}, {"order": "spins opposed in all of the Ni–Ni pairs at 6.39 Å and none at 6.91 Å", "energy_meV_per_magnetic_atom": -6.0}, {"order": "spins opposed in none of the Ni–Ni pairs at 6.39 Å and all at 6.91 Å", "energy_meV_per_magnetic_atom": -3.6}, {"order": "parallel spins", "energy_meV_per_magnetic_atom": 0}]}, "structure": {"origin_choice": 2, "cell": {"a": 9.774, "c": 6.394}, "sites": [["Ni", "2a", 0.75, 0.25, 0], ["Sb", "2c", 0.25, 0.25, 0.4042], ["C", "16k", 0.0254, 0.5747, 0.1702], ["N", "8g", 0.1003, 0.8997, 0], ["H", "2b", 0.75, 0.25, 0.5], ["H", "16k", 0.0463, 0.6338, 0.3092], ["F", "2c", 0.25, 0.25, 0.1102], ["F", "2c", 0.25, 0.25, 0.699], ["F", "4f", 0.75, 0.25, 0.3227], ["F", "8i", 0.25, 0.0554, 0.4073]], "relaxed_in": "r²SCAN+rVV10", "starting_structure": "a measured one from the Crystallography Open Database"}, "ground_state": {"method": "r²SCAN+rVV10", "program": "dft", "energy_above_hull_meV_per_atom": 199}, "notes_on_the_results": {"notes": ["By their coarse meshes of k-points, the list's energies can be several meV off.", "Spins are opposed in all of the Ni–Ni pairs at 6.39 Å and in all at 6.91 Å. With its spins parallel, the net moment is 2.00 μB per formula unit, which counts the spin outside the spheres too.", "This is the lowest state found from seven collinear starts. The list's distances and energies, per Ni, are from rougher runs with fewer k-points, on the structure relaxed from parallel spins. With the full k-points, and relaxed only where that promised a gain, this state lies 9.6 meV per Ni below parallel spins. Relaxing this order promised next to no gain, so its structure is the one to which the parallel start relaxed. The list leaves out further states, from −1.8 up."]}}